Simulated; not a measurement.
{"formula": "CaPt5As", "space_group": "R-3", "property": "Bader charges", "method": {"name": "r²SCAN, with Bader's analysis of the density", "program": "our DFT code", "known_error": "In our tests on over 100 crystals, our DFT code's and VASP's mean charges of an element differed by 0.01 e in the median, and by about 0.3 e at most, in perchlorates, where our DFT code's match a calculation with all the electrons."}, "notes": ["Sites are numbered by element in the order of the structure's list, and are given only where an element's atoms differ by 0.05 e or more.", "A Bader charge is not an oxidation state: in a salt it's usually smaller, and in an alloy it also counts how the atoms share the space.", "Our own script averages the atoms' charges, and gives any maximum of the density on a bond between two like atoms of a non-metal or metalloid to those atoms.", "Electrons between the atoms, as in an electride, count as an atom's unless the density has a maximum there.", "The values leave out spin–orbit coupling."], "structure": {"cell": {"a": 5.296, "c": 30.024}, "sites": [["Ca", "3a", 0, 0, 0], ["Ca", "3b", 0, 0, 0.5], ["Pt", "6c", 0, 0, 0.1658], ["Pt", "6c", 0, 0, 0.3172], ["Pt", "18f", 0.0013, 0.4253, 0.5753], ["As", "6c", 0, 0, 0.3961]], "relaxed_in": "r²SCAN", "starting_structure": "a calculated one, made by putting other elements into a structure from the Materials Project or the Crystallography Open Database and relaxing it with the learned potential PET-OMat"}, "values": {"mean_charges_e": {"Ca": 1.45, "Pt": -0.38, "As": 0.46}, "charges_of_unlike_sites_e": {"Pt1": -0.35, "Pt2": -0.49, "Pt3": -0.36}, "mean_basin_volumes_Å3": {"Ca": 12.2, "Pt": 19.0, "As": 14.6}}, "ground_state": {"method": "r²SCAN", "program": "our DFT code", "energy_above_hull_meV_per_atom": 26, "magnetic_order": "none"}, "run_times": {"this_property": ["Our DFT code, r²SCAN single point with Bader charges (14 atoms, 400 k-points): 26 s on 16 vCPUs (Intel Xeon)."]}}